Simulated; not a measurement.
{"material": "amorphous Y₀.₈Pr₀.₂O₁.₅ on monolayer MoS₂", "family": "amorphous insulators on monolayer channels", "design": {"channel": "MoS2", "host": "Y", "guest": "Pr", "share": 0.2, "nitrogen": 0}, "what": "one periodic stack of amorphous Y₀.₈Pr₀.₂O₁.₅ and monolayer MoS₂, with two interfaces", "formula": "Mo12Pr9Y35H8O70S24", "method": "A stack is periodic, with one perfect trigonal prismatic sheet of 12 formula units between the two faces of a film of the insulator. The film was melted and quenched alone by the learned potential PET-MAD, with every mass set to 25 u, and four hydrogens on each face, which extra anions balance (two H₂O in an oxide). Restraints kept it within 21 Å, the anions apart, and each hydrogen on an anion near its face. That potential, with D3's dispersion, laid the sheet on the film and set the stack's height. Then r²SCAN+rVV10 relaxed its atoms for up to about eight steps at Γ, and r²SCAN at one other k-point lined up the sheet and the film's middle by the potentials at their atoms. The insulator's edges are medians over 6 cells of the glass alone, which PET-MAD quenched and r²SCAN relaxed. They are from PBE0 with 1/ε∞ of exact exchange, in one snapshot of PET-MAD's zero-point and 300 K vibrations. The sheet is cut from the 2H crystal, as r²SCAN+rVV10 relaxes that. Its edges are the free sheet's in HSE06, each moved as spin–orbit coupling moves r²SCAN's. The code is our DFT code, but for the crystal, the spin–orbit shifts and the glass's ε∞, which are VASP's.", "check_against_measurements": {"summary": "This method failed its check, against 20 barriers for holes by photoemission on MoS₂ and WS₂ of one or more layers. A change of insulator was 1.31 eV off (root mean square), where 0.5 was allowed and predicting no change gives 1.28. The values were 1.0 eV off, and the worst, one each of TiO₂ and ZnO, 2.5 eV. Three changes of channel on silica were 0.95 eV off, against 0.57. Six conduction edges by internal photoemission were from 0.4 eV too low to 1.4 eV too high. These figures are from before hydrogen was tethered to the anions in the melt. The channel's gap, which the barrier for electrons subtracts, is unchecked, as are the density, the permittivity and the bonds.", "properties": {}}, "known_limit": "Where our DFT code holds a lanthanide's 4f shell in the core, it uses pslibrary's PAW files with an added f projector. That projector was set by agreement with VASP, so a repeat in VASP isn't wholly independent.", "caveats": ["The barriers rest on the dipoles of the film's faces, which the potential and the assumed amount of hydrogen set, and the standard errors leave that out. The potential feels no long-range field, and nothing keeps a film unpolarised. So a stack's barriers are for the film's middle, between faces whose own can differ by 2 eV. An insulator that is grown on a sheet may meet it quite differently, and its screening of the sheet's gap isn't included.", "A stack has a gap if r²SCAN gives it over 0.3 eV at its one k-point. The others are averaged in, and the mean is unsound if they are the majority.", "The learned potential treated Pr as La. DFT has Pr with its 4f shell in the core, so the edges leave out any 4f levels.", "By our own rule, a cell is partly crystallised if its cations' strongest Bragg peak is over half a perfect crystal's. Glassy ones have 0.15 to 0.4 of it, and some lie between.", "The hybrid's gaps of these glasses can miss those of real films by about 2 eV either way. Silica's is 9.9 eV against a measured 8.9 (Afanas'ev and Stesmans, 2000).", "The quick quench leaves defects in some films, such as molecules of water, or silicon with under four anions."], "this_stack": {"electron_barrier_ev": 3.372, "hole_barrier_ev": -0.028, "r2scan_gap_at_one_k_point_ev": 1.017}, "mean_of_all_stacks": {"electron_barrier_ev": 3.466, "hole_barrier_ev": -0.124, "percent_with_a_gap": 100.0}, "partly_crystallised": false, "strongest_bragg_peak_of_the_cations": 0.329, "closest_pair_across_without_hydrogen": {"atoms": "S–O", "angstrom": 2.89}, "hydrogens_on_no_anion": 0, "oxygens_with_two_or_more_hydrogens": 0, "quench_ps": 14.1, "structure_from_learned_potential": {"lattice_angstrom": [[11.0, 0.0, 0.0], [-5.5, 9.526, 0.0], [0.0, 0.0, 25.584]], "sites_fractional": [["Mo", 0.1606, 0.6417, 0.0533], ["S", 0.8257, 0.3087, 0.9933], ["S", 0.8272, 0.3072, 0.1153], ["Mo", 0.3265, 0.9743, 0.0539], ["S", 0.9912, 0.6395, 0.9939], ["S", 0.9958, 0.6425, 0.1145], ["Mo", 0.1593, 0.1412, 0.0539], ["S", 0.8251, 0.8092, 0.9936], ["S", 0.8253, 0.8121, 0.1132], ["Mo", 0.3267, 0.4748, 0.0534], ["S", 0.993, 0.1421, 0.993], ["S", 0.9933, 0.143, 0.1149], ["Mo", 0.4931, 0.8085, 0.0536], ["S", 0.1599, 0.4747, 0.9922], ["S", 0.1595, 0.4755, 0.1139], ["Mo", 0.4905, 0.3049, 0.0553], ["S", 0.1595, 0.9743, 0.9929], ["S", 0.1584, 0.9726, 0.114], ["Mo", 0.6579, 0.6415, 0.0547], ["S", 0.327, 0.3072, 0.9932], ["S", 0.3255, 0.3079, 0.1147], ["Mo", 0.8252, 0.9774, 0.0537], ["S", 0.4941, 0.6419, 0.9927], ["S", 0.4916, 0.6422, 0.1149], ["Mo", 0.6592, 0.1412, 0.0542], ["S", 0.3266, 0.809, 0.9928], ["S", 0.3264, 0.8078, 0.1144], ["Mo", 0.8268, 0.4733, 0.0553], ["S", 0.4923, 0.1414, 0.9938], ["S", 0.4917, 0.1393, 0.1153], ["Mo", 0.9923, 0.8078, 0.0536], ["S", 0.6568, 0.4703, 0.9968], ["S", 0.6596, 0.4747, 0.1159], ["Mo", 0.9927, 0.3083, 0.0536], ["S", 0.6589, 0.9759, 0.9929], ["S", 0.6586, 0.9748, 0.1147], ["Pr", 0.3486, 0.1204, 0.3184], ["O", 0.86, 0.8371, 0.5516], ["Y", 0.7165, 0.3163, 0.653], ["Pr", 0.3627, 0.2672, 0.6264], ["O", 0.9477, 0.0852, 0.7557], ["O", 0.297, 0.891, 0.2872], ["Y", 0.1103, 0.836, 0.24], ["O", 0.5471, 0.13, 0.3556], ["O", 0.8829, 0.8422, 0.4097], ["O", 0.5257, 0.6656, 0.5559], ["Y", 0.3557, 0.7649, 0.3379], ["O", 0.259, 0.3834, 0.225], ["Y", 0.2683, 0.9329, 0.6883], ["Y", 0.7646, 0.7946, 0.2702], ["O", 0.2765, 0.5367, 0.33], ["Y", 0.7552, 0.1615, 0.2986], ["O", 0.0071, 0.6358, 0.2816], ["O", 0.1651, 0.5148, 0.6233], ["Y", 0.2363, 0.3887, 0.3991], ["O", 0.2713, 0.0111, 0.6017], ["Y", 0.7457, 0.4916, 0.2601], ["O", 0.3493, 0.7931, 0.5617], ["O", 0.6761, 0.9743, 0.4824], ["Y", 0.0637, 0.1779, 0.2519], ["O", 0.6608, 0.2493, 0.2386], ["Y", 0.0344, 0.9554, 0.612], ["O", 0.1812, 0.2156, 0.8459], ["O", 0.8842, 0.4675, 0.5985], ["O", 0.472, 0.5303, 0.6554], ["O", 0.0023, 0.6058, 0.7638], ["O", 0.0359, 0.697, 0.5126], ["Y", 0.5502, 0.0586, 0.4337], ["Y", 0.8098, 0.0269, 0.6883], ["O", 0.2133, 0.0823, 0.2297], ["Y", 0.6847, 0.7055, 0.8421], ["Y", 0.4735, 0.0414, 0.5787], ["O", 0.8805, 0.5756, 0.4241], ["Y", 0.0234, 0.0457, 0.3731], ["Pr", 0.1059, 0.4891, 0.7228], ["O", 0.6848, 0.5219, 0.5216], ["O", 0.6003, 0.6701, 0.4527], ["O", 0.567, 0.7524, 0.3177], ["O", 0.7757, 0.6138, 0.8961], ["Pr", 0.6958, 0.6306, 0.6103], ["O", 0.6127, 0.8908, 0.6327], ["O", 0.1706, 0.1076, 0.6737], ["Y", 0.0402, 0.4773, 0.3206], ["O", 0.882, 0.7135, 0.2139], ["O", 0.8949, 0.2813, 0.6787], ["O", 0.9688, 0.299, 0.272], ["O", 0.1507, 0.6801, 0.3797], ["O", 0.3079, 0.2831, 0.5418], ["O", 0.5018, 0.1135, 0.6743], ["O", 0.0591, 0.7777, 0.65], ["O", 0.1797, 0.2287, 0.3272], ["Y", 0.1771, 0.7833, 0.8078], ["O", 0.5128, 0.3687, 0.31], ["Y", 0.4477, 0.7471, 0.4914], ["O", 0.8335, 0.0185, 0.2605], ["O", 0.4063, 0.3349, 0.4317], ["O", 0.006, 0.3669, 0.8195], ["O", 0.9661, 0.3729, 0.5112], ["O", 0.0502, 0.7241, 0.8752], ["O", 0.6713, 0.0379, 0.7496], ["O", 0.8105, 0.066, 0.3769], ["O", 0.8037, 0.3797, 0.3257], ["O", 0.7671, 0.6287, 0.3271], ["O", 0.1243, 0.9139, 0.7563], ["Y", 0.1, 0.6675, 0.5884], ["O", 0.7087, 0.5012, 0.6832], ["Y", 0.8363, 0.142, 0.8116], ["O", 0.7265, 0.1663, 0.5754], ["O", 0.6147, 0.593, 0.2331], ["Y", 0.8942, 0.2058, 0.4488], ["Y", 0.7431, 0.9581, 0.5631], ["Y", 0.5421, 0.1462, 0.7636], ["O", 0.9413, 0.0993, 0.6038], ["Y", 0.4061, 0.6839, 0.6252], ["Pr", 0.5135, 0.4817, 0.7449], ["Y", 0.7469, 0.3573, 0.5286], ["O", 0.0118, 0.9076, 0.3001], ["O", 0.2451, 0.39, 0.7539], ["Y", 0.2691, 0.1374, 0.4721], ["Pr", 0.6639, 0.4037, 0.3848], ["O", 0.4694, 0.5748, 0.8287], ["Y", 0.1696, 0.1465, 0.7583], ["O", 0.2874, 0.5423, 0.4661], ["O", 0.261, 0.6418, 0.8006], ["O", 0.7328, 0.5642, 0.7944], ["Y", 0.4362, 0.5043, 0.2815], ["O", 0.0887, 0.1807, 0.4436], ["Y", 0.9805, 0.3161, 0.5951], ["Y", 0.6719, 0.8309, 0.3951], ["O", 0.7217, 0.9318, 0.8597], ["Pr", 0.8578, 0.4792, 0.8393], ["Y", 0.848, 0.7133, 0.4813], ["Pr", 0.8874, 0.7271, 0.7284], ["Y", 0.9848, 0.7362, 0.3591], ["Pr", 0.4857, 0.7989, 0.7634], ["O", 0.7068, 0.2482, 0.8212], ["O", 0.4672, 0.8375, 0.411], ["Y", 0.4703, 0.4783, 0.5008], ["O", 0.5677, 0.2893, 0.5889], ["O", 0.7238, 0.2676, 0.4488], ["O", 0.3867, 0.9417, 0.7821], ["O", 0.4308, 0.0783, 0.4963], ["Y", 0.0714, 0.5636, 0.454], ["Y", 0.2358, 0.4444, 0.8346], ["O", 0.8444, 0.8434, 0.6605], ["O", 0.3176, 0.7513, 0.6926], ["O", 0.2033, 0.0168, 0.3961], ["O", 0.6813, 0.7627, 0.7574], ["O", 0.0305, 0.3832, 0.3997], ["O", 0.4111, 0.2446, 0.7495], ["H", 0.2752, 0.1332, 0.2012], ["H", 0.6298, 0.2093, 0.2044], ["H", 0.2548, 0.4283, 0.1931], ["H", 0.8317, 0.7043, 0.182], ["H", 0.987, 0.7298, 0.8995], ["H", 0.1824, 0.1676, 0.877], ["H", 0.6935, 0.9413, 0.8944], ["H", 0.734, 0.5807, 0.9299]]}, "structure_after_r2scan": {"lattice_angstrom": [[11.0, 0.0, 0.0], [-5.5, 9.526, 0.0], [0.0, 0.0, 25.584]], "sites_fractional": [["Mo", 0.107, 0.5936, 0.0526], ["S", 0.7739, 0.2604, 0.9915], ["S", 0.7745, 0.2603, 0.1137], ["Mo", 0.2735, 0.9268, 0.0526], ["S", 0.9397, 0.5927, 0.992], ["S", 0.9403, 0.5924, 0.1136], ["Mo", 0.1068, 0.0934, 0.0526], ["S", 0.773, 0.7631, 0.9926], ["S", 0.7722, 0.761, 0.1134], ["Mo", 0.274, 0.4272, 0.0527], ["S", 0.94, 0.0938, 0.9918], ["S", 0.9421, 0.0956, 0.1144], ["Mo", 0.4404, 0.7605, 0.0533], ["S", 0.1076, 0.4275, 0.9913], ["S", 0.1076, 0.4274, 0.1138], ["Mo", 0.4397, 0.2598, 0.0528], ["S", 0.1063, 0.9262, 0.9915], ["S", 0.1063, 0.9256, 0.1136], ["Mo", 0.6063, 0.594, 0.0533], ["S", 0.2734, 0.26, 0.9914], ["S", 0.2732, 0.2599, 0.1134], ["Mo", 0.7738, 0.9289, 0.0536], ["S", 0.4408, 0.5945, 0.9918], ["S", 0.4398, 0.5933, 0.1144], ["Mo", 0.607, 0.094, 0.0528], ["S", 0.2742, 0.7603, 0.9917], ["S", 0.2728, 0.7603, 0.1142], ["Mo", 0.7735, 0.4265, 0.0529], ["S", 0.4402, 0.0935, 0.9916], ["S", 0.4402, 0.0937, 0.114], ["Mo", 0.9393, 0.7596, 0.0527], ["S", 0.6061, 0.4267, 0.9924], ["S", 0.6065, 0.4267, 0.1143], ["Mo", 0.9411, 0.2609, 0.0527], ["S", 0.607, 0.9272, 0.9921], ["S", 0.6067, 0.9281, 0.1146], ["Pr", 0.373, 0.1305, 0.3244], ["O", 0.8818, 0.8427, 0.5499], ["Y", 0.732, 0.3334, 0.6555], ["Pr", 0.3862, 0.2869, 0.6301], ["O", 0.9441, 0.0909, 0.7498], ["O", 0.3245, 0.9045, 0.2902], ["Y", 0.1382, 0.8509, 0.2445], ["O", 0.5725, 0.1473, 0.361], ["O", 0.9091, 0.8488, 0.4111], ["O", 0.5644, 0.6903, 0.5569], ["Y", 0.3811, 0.7738, 0.3396], ["O", 0.2841, 0.3841, 0.2253], ["Y", 0.2584, 0.9538, 0.69], ["Y", 0.79, 0.8051, 0.2718], ["O", 0.3034, 0.5442, 0.3316], ["Y", 0.7851, 0.1725, 0.3022], ["O", 0.0353, 0.6478, 0.2838], ["O", 0.1795, 0.5322, 0.6196], ["Y", 0.2624, 0.3967, 0.4023], ["O", 0.2592, 0.9754, 0.5989], ["Y", 0.7717, 0.5001, 0.2644], ["O", 0.3713, 0.7984, 0.5567], ["O", 0.6956, 0.987, 0.4892], ["Y", 0.0905, 0.1802, 0.2588], ["O", 0.6973, 0.264, 0.2386], ["Y", 0.041, 0.9706, 0.6103], ["O", 0.1456, 0.236, 0.8417], ["O", 0.8954, 0.4916, 0.5995], ["O", 0.4835, 0.5316, 0.6517], ["O", 0.0149, 0.6438, 0.7619], ["O", 0.0649, 0.7105, 0.5135], ["Y", 0.5693, 0.0695, 0.4392], ["Y", 0.8195, 0.0601, 0.6815], ["O", 0.2449, 0.0953, 0.2311], ["Y", 0.6764, 0.7248, 0.8413], ["Y", 0.483, 0.0267, 0.5877], ["O", 0.9109, 0.5843, 0.4237], ["Y", 0.0524, 0.0549, 0.3795], ["Pr", 0.114, 0.521, 0.7176], ["O", 0.7093, 0.5282, 0.5139], ["O", 0.6142, 0.6771, 0.4515], ["O", 0.5912, 0.7582, 0.3171], ["O", 0.7813, 0.629, 0.8964], ["Pr", 0.727, 0.6166, 0.6091], ["O", 0.595, 0.9068, 0.6363], ["O", 0.1814, 0.1124, 0.6733], ["Y", 0.066, 0.4872, 0.3254], ["O", 0.9139, 0.734, 0.2142], ["O", 0.9183, 0.3092, 0.679], ["O", 0.0013, 0.307, 0.2776], ["O", 0.1796, 0.6884, 0.3824], ["O", 0.3287, 0.2926, 0.5441], ["O", 0.4902, 0.1367, 0.6701], ["O", 0.038, 0.7879, 0.6534], ["O", 0.2112, 0.2351, 0.3322], ["Y", 0.1862, 0.804, 0.8076], ["O", 0.5427, 0.3802, 0.3107], ["Y", 0.4729, 0.7551, 0.4885], ["O", 0.8579, 0.028, 0.2611], ["O", 0.4333, 0.3431, 0.4347], ["O", 0.0112, 0.3997, 0.8075], ["O", 0.9728, 0.3774, 0.5126], ["O", 0.067, 0.711, 0.8793], ["O", 0.6809, 0.0824, 0.7407], ["O", 0.8402, 0.0731, 0.3788], ["O", 0.8311, 0.39, 0.3272], ["O", 0.794, 0.6432, 0.3288], ["O", 0.1213, 0.9388, 0.7627], ["Y", 0.132, 0.7092, 0.5927], ["O", 0.7206, 0.5134, 0.6912], ["Y", 0.8475, 0.1719, 0.8046], ["O", 0.7257, 0.1875, 0.5882], ["O", 0.6435, 0.6035, 0.2328], ["Y", 0.9162, 0.2114, 0.4524], ["Y", 0.745, 0.9339, 0.5672], ["Y", 0.5432, 0.1758, 0.7629], ["O", 0.9444, 0.1128, 0.6004], ["Y", 0.4151, 0.6801, 0.6193], ["Pr", 0.5243, 0.5086, 0.7435], ["Y", 0.7477, 0.3526, 0.5306], ["O", 0.0422, 0.9247, 0.3026], ["O", 0.2526, 0.4165, 0.747], ["Y", 0.2976, 0.1481, 0.4783], ["Pr", 0.6891, 0.4107, 0.3886], ["O", 0.4686, 0.5624, 0.8358], ["Y", 0.1708, 0.1697, 0.7564], ["O", 0.3106, 0.5459, 0.4695], ["O", 0.2852, 0.6773, 0.7906], ["O", 0.7446, 0.6062, 0.7937], ["Y", 0.4639, 0.5134, 0.2831], ["O", 0.1157, 0.1903, 0.4478], ["Y", 0.9937, 0.3367, 0.5949], ["Y", 0.6986, 0.8361, 0.394], ["O", 0.7374, 0.9639, 0.8564], ["Pr", 0.8636, 0.5059, 0.831], ["Y", 0.8796, 0.7211, 0.482], ["Pr", 0.8917, 0.7686, 0.7287], ["Y", 0.0129, 0.7455, 0.3615], ["Pr", 0.4916, 0.8423, 0.7401], ["O", 0.7101, 0.2698, 0.8203], ["O", 0.5005, 0.8535, 0.4104], ["Y", 0.4948, 0.4876, 0.5031], ["O", 0.602, 0.359, 0.5946], ["O", 0.7462, 0.2744, 0.4493], ["O", 0.3837, 0.9667, 0.7715], ["O", 0.4747, 0.1132, 0.506], ["Y", 0.094, 0.5697, 0.4584], ["Y", 0.2432, 0.4746, 0.8262], ["O", 0.8315, 0.8622, 0.654], ["O", 0.3053, 0.7698, 0.678], ["O", 0.2345, 0.0261, 0.4014], ["O", 0.6554, 0.7716, 0.7574], ["O", 0.0567, 0.3903, 0.4033], ["O", 0.4099, 0.2668, 0.7518], ["H", 0.3119, 0.1587, 0.206], ["H", 0.6391, 0.2125, 0.2094], ["H", 0.255, 0.4392, 0.2053], ["H", 0.8484, 0.7125, 0.1859], ["H", 0.9992, 0.7225, 0.8996], ["H", 0.1554, 0.1903, 0.8721], ["H", 0.6994, 0.9768, 0.8885], ["H", 0.7135, 0.5622, 0.9204]]}, "definitions": "The barrier for holes is the channel's valence edge less the insulator's, and that for electrons is the insulator's conduction edge less the channel's. By our own rule, the glass's valence edge passes over one filled level for every 20 anions, which in oxides usually puts it 0.2 to 0.7 eV under the highest, and with nitrogen can put it further. Its conduction edge passes over up to as many empty levels that are spread over fewer than ten atoms.", "run_times": ["r²SCAN and HSE06 on the channel in our DFT code, 2 runs (3 to 12 atoms): 8 to 30 s each on 16 vCPUs (AMD EPYC, Intel Xeon).", "melt, quench and vibrations of the glass with PET-MAD, 6 runs (100 atoms): 2,038 to 2,684 s each on 4 vCPUs (AMD EPYC).", "r²SCAN relaxation of the glass in our DFT code, 6 runs (100 atoms): 202 to 702 s each on 16 vCPUs (AMD EPYC).", "levels of the glass in our DFT code, once with HSE06 and twice with dielectric-dependent PBE0, 6 runs (100 atoms): 234 to 413 s each on 16 vCPUs (AMD EPYC, Intel Xeon).", "melt and quench of the film with PET-MAD, 16 runs (122 atoms): 1,255 to 2,001 s each on 4 vCPUs (AMD EPYC).", "relaxation of the sheet on the film with PET-MAD and D3, 16 runs (158 atoms): 314 to 650 s each on 4 vCPUs (AMD EPYC, Intel Xeon).", "r²SCAN+rVV10 relaxation of the stack in our DFT code, 15 runs (158 atoms): 95 to 262 s each on 16 vCPUs (AMD EPYC, Intel Xeon).", "r²SCAN+rVV10 relaxation of the stack in our DFT code, with no result as it stopped with an error, 2 runs: 25 to 27 s each on 16 vCPUs (AMD EPYC)."]}